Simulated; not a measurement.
{"formula": "La4Y3In4", "space_group": "Immm", "property": "Bader charges", "method": {"name": "r²SCAN, with Bader's analysis of the density", "program": "our DFT code", "known_error": "In our tests on over 100 crystals, our DFT code's and VASP's mean charges of an element differed by 0.01 e in the median, and by about 0.3 e at most, in perchlorates, where our DFT code's match a calculation with all the electrons."}, "notes": ["Sites are numbered by element in the order of the structure's list, and are given only where an element's atoms differ by 0.05 e or more.", "A Bader charge is not an oxidation state: in a salt it's usually smaller, and in an alloy it also counts how the atoms share the space.", "Our own script averages the atoms' charges, and gives any maximum of the density on a bond between two like atoms of a non-metal or metalloid to those atoms.", "Electrons between the atoms, as in an electride, count as an atom's unless the density has a maximum there."], "values": {"mean_charges_e": {"La": 0.72, "Y": 1.36, "In": -1.73}, "charges_of_unlike_sites_e": {"Y1": 1.3, "Y2": 1.39, "In1": -1.8, "In2": -1.67}, "mean_basin_volumes_Å3": {"La": 31.0, "Y": 20.6, "In": 39.7}}, "structure": {"cell": {"a": 3.618, "b": 9.592, "c": 19.864}, "sites": [["La", "8l", 0, 0.3355, 0.3368], ["Y", "2a", 0, 0, 0], ["Y", "4j", 0.5, 0, 0.4109], ["In", "4h", 0, 0.2228, 0.5], ["In", "4i", 0, 0, 0.282]], "relaxed_in": "r²SCAN", "starting_structure": "a calculated one from the Alexandria database"}, "ground_state": {"method": "r²SCAN", "program": "our DFT code", "energy_above_hull_meV_per_atom": 79, "magnetic_order": "none"}, "run_times": {"this_property": ["Our DFT code, r²SCAN single point with Bader charges (11 atoms, 320 k-points): 18 s on 16 vCPUs (AMD EPYC)."]}}